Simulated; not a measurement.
{"formula": "Rb2PbPdBr6", "space_group": "Fm-3m", "property": "magnetic ground state among collinear orders", "method": {"name": "r²SCAN+rVV10", "program": "dft", "known_error": "On insulators without a U in our tests, it told rightly whether a magnet has a net moment or is an antiferromagnet in 124 of 135, missed measured ordered moments by 0.4 μB on average, and gave an order to 9 of 22 that really have none. Its competing phases and elements may have used any of our builds. Put on one zero, their energies agreed within 0.13 meV per atom in nine of ten, but about one magnetic run in fifty ended in another state."}, "notes": ["The moments are spins alone, and a site's is that within a sphere whose radius is about 0.4 of its atom's shortest bond.", "The values with spin–orbit coupling rest on a further run, with no atom moved and the spins started along c. All the others leave it out.", "Without a U, the gap in r²SCAN+rVV10 of a compound with moments on an open d shell can be several times too narrow."], "caution": "Some of these results are doubtful; see the notes after them.", "structure": {"cell": {"a": 11.029}, "sites": [["Rb", "8c", 0.25, 0.25, 0.25], ["Pb", "4a", 0, 0, 0], ["Pd", "4b", 0.5, 0.5, 0.5], ["Br", "24e", 0.2627, 0, 0]], "relaxed_in": "r²SCAN+rVV10", "starting_structure": "a calculated one from the Open Quantum Materials Database"}, "values": {"magnetic_order": "antiferromagnetic", "kind_of_order_is_decided_in_this_method": false, "net_moment_μB_per_formula_unit": 0.0, "site_moments_μB": {"Pd": [0.92, -0.92], "Br": [0.06, -0.06]}, "with_spin_orbit": {"sizes_of_spin_moments_μB": {"Pd": 0.91}}, "without_it_on_the_same_k_points": {"sizes_of_spin_moments_μB": {"Pd": 0.94}}, "list_of_orders": [{"order": "the ground state's order (spins opposed in half of the Pd–Pd pairs at 7.79 Å)", "energy_meV_per_magnetic_atom": -106}, {"order": "spins opposed in 2/3 of the Pd–Pd pairs at 7.79 Å", "energy_meV_per_magnetic_atom": -24}, {"order": "parallel spins", "energy_meV_per_magnetic_atom": 0}, {"order": "no moments", "energy_meV_per_magnetic_atom": 105}]}, "ground_state": {"method": "r²SCAN+rVV10", "program": "dft", "energy_above_hull_meV_per_atom": 65}, "notes_on_the_results": {"notes": ["By their coarse meshes of k-points, the list's energies can be several meV off.", "The magnetic order is undecided, since the states that were compared may fill their orbitals differently. The values are for the one that ends lowest. Spins are opposed in half of the Pd–Pd pairs at 7.80 Å and in all at 11.03 Å. The spins form alternating (111) layers, 6.4 Å apart. With its spins parallel, the net moment is 1.45 μB per formula unit, which counts the spin outside the spheres too.", "This is the lowest state found from eight collinear starts. The list's distances and energies, per Pd, are from rougher runs with fewer k-points, on the structure relaxed from parallel spins. With the two compared states relaxed and with the full k-points, this state lies 127 meV per Pd below parallel spins. In the list, the states at −24, 0 and +105 are metals.", "The starting structure's symmetry leaves electrons in a partly filled degenerate level, which this order's lower symmetry splits. Parallel spins weren't found with it split alike, so the difference between the two isn't a coupling of spins alone.", "In its magnetic order, a distortion strains the crystal by up to 0.4% and shifts atoms by up to 0.03 Å, which is averaged out in the structure that is given."]}}